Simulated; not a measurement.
{"formula": "TlNpVCl6", "space_group": "P-31c", "property": "magnetic ordering temperature, exchange couplings and magnons", "method": {"name": "r²SCAN+U (U = 1 eV on Np and 1 eV on V) fit to collinear orders' energies, with a classical Monte Carlo", "program": "The DFT code and UppASD 6.0.2", "known_error": "On oxides and fluorides with a U it was mostly too low, and came within a quarter of the measured ordering temperature for 7 of 9 in our first test but only 1 of 11 in a second, where it gave 0.1 to 2 times the measured one, and it was far too high for a ferromagnetic iodide."}, "notes": ["These values belong to the calculated collinear order, which may well not be the real one, and another order would have others.", "The couplings are from the energies of collinear orders, with the relaxed crystal held. 12 runs were made, in cells of up to 36 atoms. The k-meshes have 8 to 32 points.", "The Curie–Weiss temperature is much rougher than an ordering temperature, and can have the wrong sign where couplings compete.", "With a U the couplings and magnons may still be too strong. Classical spins order too low, which can hide that in the temperature.", "The remaining notes are on the crystal's structure and ground state.", "The ground state's moments on neptunium are the spins alone, without the orbital moments that spin–orbit coupling brings. The real moments on neptunium, and their order, may be quite different, or they may vanish.", "In our tests on five chlorides and bromides, the gap in r²SCAN with a U was up to 1.5 eV too narrow.", "r²SCAN+U can choose the wrong magnetic order, or give one to a crystal that really has none."], "caution": "Some of these results are doubtful; see the notes after them.", "structure": {"cell": {"a": 6.872, "c": 13.86}, "sites": [["Tl", "2b", 0, 0, 0], ["Np", "2c", "1/3", "2/3", 0.25], ["V", "2d", "2/3", "1/3", 0.25], ["Cl", "12i", 0.0279, 0.3783, 0.6443]], "relaxed_in": "r²SCAN+U (U = 1 eV on Np and 1 eV on V)", "starting_structure": "a calculated one from the Alexandria database"}, "values": {"neel_temperature_K": null}, "ground_state": {"method": "r²SCAN+U", "program": "dft", "energy_above_hull_meV_per_atom": 58, "magnetic_order": "antiferromagnetic", "kind_of_order_is_decided_in_this_method": false}, "notes_on_the_results": {"notes": ["Because of the f moments of Np, none of the figures below is given as a value.", "They are fitted to E = −Σ J e·e over pairs of unit vectors, so a positive J favours parallel spins. There are 7 couplings, out to 8.0 Å, which take in those of longer bonds. Of the couplings, 4 are too small to tell from none, and taken as none. The fit misses the energies by 0.03 meV per spin, where those energies span 38 meV per spin. The spins are Np 4.0 and V 3.0 μB, by the orders' net moments. Spin–orbit coupling is left out, and the functional describes the f moments of Np badly, so what follows may be far from the truth. One of the orders lies 22 meV per spin below the calculated order.", "The chief couplings in meV, each with the first atom's number of such neighbours and how their spins lie: Np–V +2.0 (3 at 3.97 Å, opposed), −7.4 (3 at 7.93 Å, opposed); V–V −9.0 (6 at 6.87 Å, parallel).", "All of one atom's couplings add up to: Np +16.1, V −37.7 meV. In such a sum each counts as positive where it favours this order. In the model, parallel spins lie 16 meV per spin above this order, with the structure held.", "Cooled in UppASD, the model ends in a spiral or canted state, 22 meV per spin below this order. In that state the Np–V pairs at 3.97 Å that are opposed in this order have a mean cosine of +0.33, and the V–V pairs at 6.87 Å that are parallel in this order have a mean cosine of −0.33.", "In a classical Monte Carlo (UppASD) the cooled state orders at 57 K, against 135 K in mean field. That state isn't the collinear order that was calculated. In one direction its order has next to no stiffness, since its layers or chains are hardly coupled or since couplings cancel, and a lone layer or chain of such spins never quite orders. So the Monte Carlo's figure is only an estimate: the temperature at which the order spreads across the finite sample that was simulated, or across one of its layers. Whether and where the real crystal orders would depend on its anisotropy and on quantum fluctuations, which are left out. The Curie–Weiss temperature is −135 K for these classical spins.", "With the same couplings, quantum spins that all had one S would have mean-field and Curie–Weiss temperatures (S + 1)/S times as large as these classical ones. But the model's moments differ in size, and if the real spins do too, no such factor holds.", "The remaining notes are on the crystal's structure and ground state.", "The magnetic order is undecided, since the lowest states are too close to rank with confidence.", "The gap depends on the order: in r²SCAN+U and on the same k-points, another state, with a net moment of 1.0 μB per formula unit, has a gap that is 0.05 eV narrower."]}, "run_times": {"this_property": ["r²SCAN+U single point, 5 runs (18 atoms, 32 k-points, spin-polarised): 94 s to 3.0 min each on 4 vCPUs (Intel Xeon), summing to 11 min.", "r²SCAN+U single point, 7 runs (36 atoms, 8 k-points, spin-polarised): 70 s to 43 min each on 16 vCPUs (Intel Xeon), summing to 81 min.", "UppASD, classical Heisenberg Monte Carlo temperature scan with the model's ground state (4 spins and 18 couplings per cell, supercells of some thousands of spins): 60 s on 16 vCPUs (AMD EPYC).", "Together these used 23 vCPU-hours."]}}